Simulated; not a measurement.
{"formula": "NaBiO3", "space_group": "R-3", "property": "the band gap in LAK, TASK, mTASK or HLE17, semilocal stand-ins for a hybrid", "method": {"name": "a meta-GGA made for gaps, starting from the crystal as relaxed in r²SCAN", "program": "VASP 6.6.1", "settings": {"functional": "TASK"}, "run_in": "TASK", "in_general": "Each meta-GGA is self-consistent on the ground state's structure and magnetic order, without spin–orbit coupling. In our tests against measured gaps, mean errors for s–p semiconductors and wide-gap insulators were: TASK +0.1 and −0.5 eV, mTASK +0.4 and +0.5, LAK −0.2 and −2.4, HLE17 −0.3 and −1.7, and r²SCAN −0.6 and −2.5. All were low for oxides with empty d shells, and TASK averaged −0.7 in oxides and fluorides. VASP gives the levels, and our own scripts find the band edges. Any check in GPAW calls Libxc through a wrapper of our own for LAK and HLE17, and makes some of its PAW files afresh.", "caveats": ["With Tl, Pb or Bi, TASK's gaps lay 0.9 eV over the measured ones on average in our 15 tests, partly for want of spin–orbit coupling."]}, "notes": ["With Tl, Pb or Bi, TASK's gaps lay 0.9 eV over the measured ones on average in our 15 tests, partly for want of spin–orbit coupling."], "values": {"band_gap_in_TASK_in_eV": 2.27, "excess_of_the_least_direct_gap_over_the_band_gap_in_TASK_in_eV": 0.15}, "structure": {"cell": {"a": 5.586, "c": 15.893}, "sites": [["Na", "6c", 0, 0, 0.1388], ["Bi", "6c", 0, 0, 0.3433], ["O", "18f", 0.0169, 0.3869, 0.9254]], "relaxed_in": "r²SCAN", "starting_structure": "a measured one from the Crystallography Open Database"}, "notes_on_the_results": {"notes": ["Band gap in TASK, by VASP, on the structure that r²SCAN gave: 2.27 eV, indirect, from a point near k = (0.55, −0.36, 0.37) to Γ. The least direct gap is 2.42 eV, at Γ. Here k is in the reciprocal axes of the conventional cell.", "Band gap in r²SCAN itself, by our DFT code in the ground state: 1.72 eV, indirect, from a point near k = (0.55, −0.37, 0.37) to Γ."]}, "run_times": {"this_calculation": ["VASP, TASK ground state and band-edge search (10 atoms, 4×4×4 k-mesh): 1.9 min on 16 vCPUs (Intel Xeon)."]}}